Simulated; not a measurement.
{"material": "amorphous Sc₀.₆Zr₀.₄O₁.₂₄N₀.₃₁ on GaN", "family": "amorphous insulators on GaN and silicon carbide", "design": {"channel": "GaN", "host": "Sc", "guest": "Zr", "share": 0.4, "nitrogen": 0.2}, "what": "one cell of amorphous Sc₀.₆Zr₀.₄O₁.₂₄N₀.₃₁", "formula": "Sc25Zr17N13O52", "method": "Quenched from the melt with the learned potential PET-MAD, which also gave the vibrations, and relaxed with its cell in r²SCAN (our DFT code). The gap with vibrations is from one snapshot, so its difference from the gap at rest is noisy. A gap is at Γ. It passes over one filled level for every 20 anions, and up to as many empty ones that are spread over fewer than ten atoms. The optical permittivity is from r²SCAN in VASP.", "check_against_measurements": {"summary": "Barriers for holes were compared with 18 photoemission values from three groups, mostly of simple oxides on GaN. A change of insulator within one group's values was 0.63 eV off, against 1.03 eV for predicting no change, but among the metal oxides alone it was hardly better than predicting no change. Barriers for electrons failed the same check (1.6 eV off, no better than no change), and oxynitrides, the interface's own dipole and the other properties are unchecked.", "properties": {"barrier for holes": {"bar": "missed, with an error in a change of 0.63 eV, where 0.5 was allowed and predicting no change gives 1.03", "least_change_taken_as_resolved": "0.65 eV"}}, "failed": {"barrier for electrons": "an error in a change of 1.63 eV, against a bar of 0.50 and 1.60 for predicting no change"}}, "known_limit": "Against 12 measured cases on GaN and SiC, ten of this method's conduction edges were within about 0.8 eV, as often high as low. MgO's was about 3 eV too low, and that of an oxide of Al and Ti 1.5 eV too high. So a change in the barrier for electrons between insulators was no better than predicting none.", "caveats": ["By our own rule, a cell is partly crystallised if its cations' strongest Bragg peak is over half a perfect crystal's. Glassy ones have 0.15 to 0.4 of it, and some lie between.", "The hybrid's gaps of these glasses can miss those of real films by about 2 eV either way. Silica's is 9.9 eV against a measured 8.9 (Afanas'ev and Stesmans, 2000), and MgO's barriers on GaN are 2.3 eV for holes and 0.1 for electrons, against a measured 1.2 and 2.8 (Supardan and colleagues, 2019)."], "quench_ps": 13.8, "partly_crystallised": false, "density_g_cm3": 4.257, "optical_permittivity_zz": 4.76, "gap_ev": {"r2scan": 3.312, "hse06": 4.229, "dielectric_dependent_pbe0": 4.649, "dielectric_dependent_pbe0_with_vibrations": 4.413}, "cations": {"Sc": {"anions_around": 5.44, "median_bond_angstrom": 2.117}, "Zr": {"anions_around": 6.0, "median_bond_angstrom": 2.132}}, "largest_force_left_ev_angstrom": 0.052, "structure_from_learned_potential": {"lattice_angstrom": [[11.269, 0.0, 0.0], [0.0, 11.269, 0.0], [0.0, 0.0, 11.269]], "sites_fractional": [["Zr", 0.6158, 0.1336, 0.8122], ["Zr", 0.807, 0.1623, 0.3547], ["Sc", 0.263, 0.7456, 0.8811], ["Zr", 0.3685, 0.9724, 0.7448], ["O", 0.8842, 0.5491, 0.3236], ["Zr", 0.062, 0.7108, 0.0984], ["Zr", 0.6343, 0.4191, 0.9138], ["Sc", 0.6175, 0.9284, 0.3007], ["N", 0.8918, 0.6725, 0.1056], ["O", 0.6918, 0.7778, 0.406], ["O", 0.5375, 0.5958, 0.5608], ["Zr", 0.5488, 0.7684, 0.5281], ["O", 0.9859, 0.6099, 0.819], ["Zr", 0.4448, 0.9029, 0.027], ["N", 0.8208, 0.4793, 0.6244], ["O", 0.0105, 0.9696, 0.4986], ["O", 0.9466, 0.7835, 0.3645], ["O", 0.8177, 0.8468, 0.9187], ["O", 0.9596, 0.3554, 0.8974], ["Sc", 0.8028, 0.7048, 0.2738], ["O", 0.4165, 0.7234, 0.4105], ["Sc", 0.381, 0.4545, 0.8298], ["N", 0.3002, 0.9363, 0.9117], ["N", 0.7305, 0.013, 0.7169], ["O", 0.0378, 0.948, 0.7896], ["Zr", 0.5824, 0.1858, 0.098], ["Sc", 0.4222, 0.5442, 0.4215], ["Sc", 0.2447, 0.2777, 0.3672], ["O", 0.9135, 0.068, 0.2261], ["Sc", 0.6287, 0.0597, 0.5557], ["Sc", 0.6465, 0.8615, 0.7918], ["O", 0.434, 0.0862, 0.0714], ["O", 0.27, 0.0188, 0.5809], ["N", 0.5031, 0.1262, 0.6746], ["O", 0.2915, 0.1468, 0.7847], ["O", 0.1753, 0.1254, 0.0425], ["Sc", 0.828, 0.4417, 0.1822], ["O", 0.7358, 0.8563, 0.1719], ["O", 0.5566, 0.4534, 0.7597], ["Sc", 0.0478, 0.1465, 0.5364], ["Sc", 0.1193, 0.9731, 0.9593], ["O", 0.9526, 0.0819, 0.9656], ["O", 0.1, 0.784, 0.9354], ["O", 0.0232, 0.4843, 0.4864], ["Sc", 0.9606, 0.7855, 0.8187], ["Sc", 0.0546, 0.6259, 0.3813], ["O", 0.7611, 0.339, 0.3086], ["Sc", 0.861, 0.411, 0.4515], ["O", 0.256, 0.5779, 0.817], ["N", 0.7102, 0.3465, 0.0685], ["Sc", 0.8514, 0.857, 0.5111], ["O", 0.5251, 0.9872, 0.8699], ["O", 0.1275, 0.5492, 0.0443], ["O", 0.9431, 0.3075, 0.137], ["O", 0.9638, 0.1782, 0.6918], ["Zr", 0.2012, 0.4534, 0.5844], ["Sc", 0.339, 0.0097, 0.4176], ["O", 0.2669, 0.4542, 0.4168], ["O", 0.0464, 0.9027, 0.1277], ["O", 0.7004, 0.7459, 0.6574], ["N", 0.3477, 0.3903, 0.66], ["Zr", 0.3196, 0.1908, 0.9543], ["Zr", 0.9709, 0.5863, 0.6429], ["Zr", 0.3521, 0.2169, 0.6181], ["O", 0.5149, 0.2514, 0.9246], ["Sc", 0.6683, 0.5659, 0.68], ["Sc", 0.0767, 0.1899, 0.1748], ["N", 0.7249, 0.0942, 0.0136], ["O", 0.4645, 0.8807, 0.2124], ["O", 0.5519, 0.4449, 0.3638], ["O", 0.2063, 0.8751, 0.3966], ["O", 0.1482, 0.6546, 0.5437], ["Sc", 0.2609, 0.4559, 0.1128], ["O", 0.581, 0.7881, 0.9618], ["Sc", 0.5476, 0.2663, 0.3655], ["Sc", 0.8988, 0.051, 0.7876], ["O", 0.6268, 0.1128, 0.2612], ["Sc", 0.0596, 0.9434, 0.3158], ["N", 0.3916, 0.191, 0.4295], ["Sc", 0.3397, 0.7353, 0.2398], ["O", 0.3286, 0.7569, 0.0558], ["N", 0.9318, 0.2419, 0.4478], ["O", 0.1523, 0.109, 0.3273], ["O", 0.7505, 0.274, 0.8267], ["Zr", 0.1396, 0.8403, 0.5764], ["O", 0.6823, 0.5952, 0.1672], ["O", 0.0663, 0.4304, 0.7053], ["Zr", 0.8423, 0.974, 0.0793], ["O", 0.7226, 0.578, 0.8827], ["O", 0.5136, 0.9502, 0.4524], ["O", 0.4979, 0.8543, 0.6808], ["N", 0.9639, 0.7724, 0.6315], ["Zr", 0.5358, 0.4813, 0.1801], ["O", 0.761, 0.9977, 0.4335], ["N", 0.3864, 0.5614, 0.2228], ["Sc", 0.901, 0.338, 0.7313], ["O", 0.4925, 0.4878, 0.9959], ["O", 0.1805, 0.269, 0.5389], ["Sc", 0.106, 0.4707, 0.8837], ["O", 0.1563, 0.6816, 0.25], ["O", 0.6711, 0.2113, 0.4824], ["N", 0.2668, 0.3636, 0.9493], ["Zr", 0.8502, 0.2471, 0.9944], ["O", 0.4827, 0.3065, 0.1914], ["O", 0.1881, 0.3244, 0.2056], ["Zr", 0.7311, 0.6979, 0.0147], ["O", 0.2543, 0.8206, 0.7094]]}, "structure_after_r2scan": {"lattice_angstrom": [[11.124, -0.203, -0.181], [-0.203, 11.245, 0.063], [-0.181, 0.063, 11.509]], "sites_fractional": [["Zr", 0.615, 0.1369, 0.8099], ["Zr", 0.811, 0.1579, 0.3667], ["Sc", 0.2517, 0.7437, 0.8826], ["Zr", 0.3617, 0.9728, 0.7455], ["O", 0.8773, 0.5501, 0.3269], ["Zr", 0.0595, 0.7058, 0.0997], ["Zr", 0.6471, 0.4253, 0.9081], ["Sc", 0.6148, 0.9268, 0.3003], ["N", 0.8884, 0.6587, 0.1121], ["O", 0.6842, 0.7761, 0.4036], ["O", 0.5349, 0.594, 0.5524], ["Zr", 0.5396, 0.7694, 0.5215], ["O", 0.9992, 0.6122, 0.8129], ["Zr", 0.4479, 0.8996, 0.0212], ["N", 0.8203, 0.4835, 0.622], ["O", 0.0028, 0.974, 0.5002], ["O", 0.9423, 0.7824, 0.3722], ["O", 0.8239, 0.853, 0.9298], ["O", 0.9634, 0.3606, 0.8899], ["Sc", 0.7945, 0.7022, 0.2756], ["O", 0.4136, 0.7148, 0.398], ["Sc", 0.3867, 0.4588, 0.8321], ["N", 0.298, 0.9336, 0.9105], ["N", 0.725, 0.0171, 0.7228], ["O", 0.0278, 0.9502, 0.804], ["Zr", 0.5968, 0.1857, 0.0947], ["Sc", 0.4292, 0.536, 0.4084], ["Sc", 0.2353, 0.2764, 0.3716], ["O", 0.9169, 0.0679, 0.2387], ["Sc", 0.6201, 0.0587, 0.5564], ["Sc", 0.6353, 0.8625, 0.7855], ["O", 0.4492, 0.0811, 0.0629], ["O", 0.26, 0.0234, 0.5834], ["N", 0.5012, 0.1283, 0.6716], ["O", 0.2933, 0.1467, 0.7856], ["O", 0.1968, 0.117, 0.0478], ["Sc", 0.8469, 0.4375, 0.1832], ["O", 0.7403, 0.8586, 0.1754], ["O", 0.5609, 0.461, 0.7588], ["Sc", 0.0395, 0.143, 0.5654], ["Sc", 0.1202, 0.9706, 0.9654], ["O", 0.968, 0.093, 0.9855], ["O", 0.0923, 0.7849, 0.9416], ["O", 0.0219, 0.4847, 0.4842], ["Sc", 0.9531, 0.7833, 0.8195], ["Sc", 0.0521, 0.6307, 0.3821], ["O", 0.777, 0.3279, 0.3047], ["Sc", 0.8551, 0.4116, 0.4537], ["O", 0.2637, 0.5796, 0.818], ["N", 0.7242, 0.3552, 0.0646], ["Sc", 0.8427, 0.852, 0.5124], ["O", 0.521, 0.9865, 0.8621], ["O", 0.1257, 0.5495, 0.0386], ["O", 0.9571, 0.3084, 0.1347], ["O", 0.9649, 0.1732, 0.7166], ["Zr", 0.2019, 0.4532, 0.5824], ["Sc", 0.3248, 0.0159, 0.4208], ["O", 0.267, 0.4542, 0.4198], ["O", 0.0381, 0.9014, 0.1322], ["O", 0.6949, 0.7559, 0.6488], ["N", 0.3455, 0.3907, 0.6663], ["Zr", 0.3297, 0.1919, 0.9521], ["Zr", 0.9779, 0.5896, 0.6405], ["Zr", 0.3503, 0.2198, 0.6202], ["O", 0.5219, 0.2546, 0.9226], ["Sc", 0.6689, 0.5707, 0.6719], ["Sc", 0.0857, 0.1776, 0.1637], ["N", 0.7351, 0.0978, 0.006], ["O", 0.4699, 0.8719, 0.202], ["O", 0.5618, 0.4409, 0.3523], ["O", 0.1965, 0.8751, 0.406], ["O", 0.1437, 0.6587, 0.5456], ["Sc", 0.2545, 0.4503, 0.1106], ["O", 0.5786, 0.7896, 0.9533], ["Sc", 0.5463, 0.2613, 0.3556], ["Sc", 0.8899, 0.0495, 0.8132], ["O", 0.6346, 0.109, 0.2562], ["Sc", 0.0508, 0.9452, 0.3221], ["N", 0.3877, 0.1981, 0.4321], ["Sc", 0.3443, 0.7254, 0.2284], ["O", 0.3251, 0.7525, 0.0507], ["N", 0.9206, 0.241, 0.4816], ["O", 0.1606, 0.1018, 0.3208], ["O", 0.7511, 0.2803, 0.8254], ["Zr", 0.133, 0.8434, 0.5764], ["O", 0.666, 0.6144, 0.1669], ["O", 0.0684, 0.431, 0.7017], ["Zr", 0.8483, 0.9759, 0.0875], ["O", 0.7318, 0.592, 0.8798], ["O", 0.5032, 0.9505, 0.4438], ["O", 0.4894, 0.8588, 0.6693], ["N", 0.9594, 0.774, 0.6346], ["Zr", 0.5383, 0.4789, 0.1709], ["O", 0.7526, 0.9947, 0.4425], ["N", 0.3862, 0.5502, 0.2136], ["Sc", 0.9005, 0.3352, 0.7248], ["O", 0.5086, 0.4919, 0.9887], ["O", 0.1755, 0.2679, 0.5406], ["Sc", 0.111, 0.4723, 0.8776], ["O", 0.1562, 0.679, 0.2502], ["O", 0.6653, 0.2076, 0.4759], ["N", 0.2714, 0.3631, 0.9502], ["Zr", 0.8607, 0.2546, 0.992], ["O", 0.4918, 0.2998, 0.1807], ["O", 0.1911, 0.3179, 0.2071], ["Zr", 0.7277, 0.7014, 0.0161], ["O", 0.2429, 0.8228, 0.714]]}, "run_times": ["r²SCAN and HSE06 on the channel's crystal in our DFT code (4 atoms): 11 s on 16 vCPUs (Intel Xeon).", "melt, quench and vibrations of the glass with PET-MAD, 6 runs (107 atoms): 2,643 to 2,856 s each on 4 vCPUs (AMD EPYC).", "r²SCAN relaxation of the glass in our DFT code, 6 runs (107 atoms): 158 to 293 s each on 16 vCPUs (Intel Xeon).", "levels of the glass in our DFT code, once with HSE06 and twice with dielectric-dependent PBE0, 6 runs (107 atoms): 425 to 522 s each on 16 vCPUs (Intel Xeon).", "melt and quench of the insulator on the channel with PET-MAD, 10 runs (291 atoms): 739 to 2,515 s each on 16 vCPUs (AMD EPYC, Intel Xeon).", "r²SCAN relaxation of the stack in our DFT code, 10 runs (381 atoms): 373 to 883 s each on 16 vCPUs (Intel Xeon)."]}